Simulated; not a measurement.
{"formula": "EuCrOsO6", "space_group": "P-31c", "property": "magnetic ordering temperature, exchange couplings and magnons", "method": {"name": "r²SCAN+U (U = 5.4 eV on Eu) linear response, with a classical Monte Carlo", "program": "The DFT code and UppASD 6.0.2", "known_error": "Our tests had too few crystals with such spins to give its error."}, "notes": ["The spins are turned slightly, with all the electrons free to relax, and the energy is mapped on E = −Σ J e·e over pairs of unit vectors, so a positive J favours parallel spins.", "The response is on a k-mesh of 500 points, with 192 empty bands and a smearing of 0.1 eV.", "The Curie–Weiss temperature is much rougher than an ordering temperature, and can have the wrong sign where couplings compete.", "The values leave out spin–orbit coupling.", "The remaining notes are on the crystal's structure and ground state.", "r²SCAN can make the volume of a compound of divalent Eu 5% too small. It also binds trivalent Eu too weakly, by about 0.6 eV for each Eu atom beyond its usual error, in our test against measurement.", "The magnetic orders were compared without spin–orbit coupling, which is strong on Os, and can change which is lowest.", "r²SCAN can give a metal moments that are too large, or that the real one lacks, and can choose the wrong order."], "caution": "Some of these results are doubtful; see the notes after them.", "values": {"curie_temperature_K": null}, "structure": {"cell": {"a": 5.107, "c": 10.016}, "sites": [["Eu", "2b", 0, 0, 0], ["Cr", "2c", "1/3", "2/3", 0.25], ["Os", "2d", "2/3", "1/3", 0.25], ["O", "12i", 0.0034, 0.3745, 0.644]], "relaxed_in": "r²SCAN", "starting_structure": "a calculated one from the Open Quantum Materials Database"}, "ground_state": {"method": "r²SCAN", "program": "dft", "energy_above_hull_meV_per_atom": 29, "magnetic_order": "ferromagnetic"}, "notes_on_the_results": {"notes": ["None of the figures below is given as a value, since its Eu has the moment of the trivalent ion, whose real orbital moment cancels its spin, so that the real crystal may lack the model's spins on Eu.", "An oxide or a halide without a gap is often a false metal, whose couplings can be far from the real crystal's.", "In this calculation it is a metal. Its spins are Eu 7.48 and Cr 3.49 μB, with what they induce around them. The moment on Os (0.94 μB) counts as induced, and not as a spin.", "The chief couplings in meV, each with the first atom's number of such neighbours: Eu–Cr +5.96 (6 at 3.87 Å), +1.38 (6 at 6.41 Å); Eu–Eu +0.78 (2 at 5.01 Å), +1.30 (6 at 5.11 Å), +0.64 (12 at 7.15 Å); Cr–Cr +0.57 (6 at 5.81 Å).", "All of one atom's couplings add up to: Eu +64.4, Cr +54.3 meV. The model fades them out between 7 and 14 Å, and each sum is of the faded ones, though the chief couplings are given whole.", "In the model this order is stable against every small turn, so no spiral, canting or other order lies lower.", "In a classical Monte Carlo (UppASD) it orders at 195 K, against 230 K in mean field. The Curie–Weiss temperature is +200 K.", "Magnons, by UppASD's linear spin-wave theory without anisotropy: their band is 39 meV wide, and the stiffness D of ħω = Dq² is 98 meV Å². That is an exchange stiffness A of 3.8 pJ/m. The higher magnons would be broadened by the electrons' spin flips.", "The remaining notes are on the crystal's structure and ground state.", "Its Eu has a moment of about 6 μB, which marks it as trivalent, or nearly so. The real trivalent ion has no moment in its ground state, since its orbital moment, which is left out here, cancels its spin. r²SCAN also puts its one empty majority-spin 4f level at or just above the Fermi level, which closes any real gap or makes it far too narrow.", "The Os ions lie on a symmetry axis and, by a rough count from the net moment, may have their d level partly filled, and no run started from a Jahn–Teller distortion that alternates from ion to ion. So r²SCAN could have missed a gap that needs such a distortion, or an order of the orbitals or charges.", "r²SCAN puts europium's filled 4f states too high, which often closes a gap, and then makes its magnetic order unreliable. In that functional the crystal's electrons nearly fill whole bands, so the real one may well be a semiconductor."]}, "run_times": {"this_property": ["r²SCAN+U single point (18 atoms, 75 k-points, spin-polarised, light settings): 65 s on 4 vCPUs (Intel Xeon).", "r²SCAN+U single point with exchange couplings (18 atoms, 500 k-points, spin-polarised): 1.8 h on 16 vCPUs (Intel Xeon).", "UppASD, classical Heisenberg Monte Carlo temperature scan with the model's ground state and spin waves (4 spins and 420 couplings per cell, supercells of some thousands of spins): 22 s on 16 vCPUs (Intel Xeon).", "Together these used 28 vCPU-hours."]}}